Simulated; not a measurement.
{"formula": "V5P3", "space_group": "P6_3/mcm", "property": "Raman spectrum", "method": {"name": "harmonic modes at Γ, from force constants by displacements in r²SCAN", "program": "The DFT code, with our own scripts for the modes and their symmetries", "known_error": "In our tests on 8 metals, half of 23 measured Raman lines were met within 2.1%, but three were 13 to 15% off."}, "notes": ["Only a few kinds of bond are examined in naming a mode's motion, so it may also stretch others.", "The lines' areas aren't calculated.", "The magnetic order has less symmetry than the atoms, and the modes are averaged over its domains, so any splitting that it causes is left out.", "Scattering by magnons is left out.", "The k-points can move a metal's low modes far: in our tests a denser mesh raised one by half in one metal, and made a large imaginary one real in another."], "caution": "Some of these results are doubtful; see the notes after them.", "values": {"lines_allowed_by_symmetry": 10, "strongest_line_cm-1": null, "strongest_line_percent_of_area": null, "strongest_line_efficiency_1e-9_per_cm_per_sr": null, "total_efficiency_1e-9_per_cm_per_sr": null, "lines": [{"frequency_cm-1": 173, "symmetry": "E2g", "kinetic_energy_and_motion": "V 76%, P 24%"}, {"frequency_cm-1": 180, "symmetry": "E1g", "kinetic_energy_and_motion": "V 93%"}, {"frequency_cm-1": 188, "symmetry": "E2g", "kinetic_energy_and_motion": "V 94%"}, {"frequency_cm-1": 198, "symmetry": "A1g", "kinetic_energy_and_motion": "V 94%"}, {"frequency_cm-1": 209, "symmetry": "E1g", "kinetic_energy_and_motion": "P 52%, V 48%"}, {"frequency_cm-1": 274, "symmetry": "E2g", "kinetic_energy_and_motion": "V 88%"}, {"frequency_cm-1": 340, "symmetry": "E1g", "kinetic_energy_and_motion": "V 59%, P 41%; stretches V–P"}, {"frequency_cm-1": 381, "symmetry": "A1g", "kinetic_energy_and_motion": "P 94%; stretches V–P"}, {"frequency_cm-1": 408, "symmetry": "E2g", "kinetic_energy_and_motion": "P 84%, V 16%; stretches V–P"}, {"frequency_cm-1": 435, "symmetry": "E2g", "kinetic_energy_and_motion": "P 74%, V 26%; stretches V–P"}], "optical_modes_by_where_symmetry_allows_them": {"Raman": "2A1g + 3E1g + 5E2g", "infrared": "2A2u + 4E1u", "neither Raman nor infrared": "3A2g + B1g + 3B1u + 2B2g + 2B2u + 3E2u"}}, "structure": {"cell": {"a": 6.923, "c": 4.787}, "sites": [["V", "4d", "1/3", "2/3", 0], ["V", "6g", 0.2552, 0, 0.25], ["P", "6g", 0.6139, 0, 0.25]], "relaxed_in": "r²SCAN", "starting_structure": "a calculated one from the Materials Project"}, "ground_state": {"method": "r²SCAN", "program": "dft", "energy_above_hull_meV_per_atom": 63, "magnetic_order": "ferrimagnetic", "kind_of_order_is_decided_in_this_method": false}, "notes_on_the_results": {"notes": ["In r²SCAN the crystal has no gap, so any laser would be in resonance.", "Its harmonic spectrum, by frozen waves, isn't settled, since shifts of the atoms by about 0.003 Å changed the energy or the moments by more than harmonic forces allow. So its stability isn't known, and the same may have spoilt the numbers here.", "The remaining notes are on the crystal's structure and ground state.", "The magnetic order is undecided, since the lowest states are too close to rank with confidence. DFT often gives a metal weak moments that the real one lacks, so this one's may not be real."]}, "run_times": {"this_property": ["r²SCAN finite-difference Γ-point phonons with their ground state (16 atoms, 420 k-points, spin-polarised): 90 min on 16 vCPUs (Intel Xeon)."]}}